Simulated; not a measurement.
{"material": "A free film of polar orthorhombic (Pca2₁) HfO2 with (101) faces, 8 layers of cations thick, at its crystal's own lattice, bare", "series": ["A free film of HfO2, about 1.5 nm thick, at its crystal's own lattice, bare. What changes is the phase and its face.", "A free film of HfO2 with faces that come from the fluorite cube's {110}, 8 layers of cations thick, at its crystal's own lattice, bare. What changes is the phase and its face.", "A free film of a compound in the phase polar orthorhombic (Pca2₁) with (101) faces, 8 layers of cations thick, at its crystal's own lattice, bare. What changes is the compound.", "A free film of polar orthorhombic (Pca2₁) HfO2 with (101) faces, at its crystal's own lattice, bare. What changes is the thickness.", "A free film of polar orthorhombic (Pca2₁) HfO2 with (101) faces, 8 layers of cations thick, bare. What changes is the strain.", "A free film of polar orthorhombic (Pca2₁) HfO2 with (101) faces, 8 layers of cations thick, at its crystal's own lattice. What changes is what cancels the polarisation's bound charge.", "A free film of polar orthorhombic (Pca2₁) HfO2 with (101) faces, 8 layers of cations thick, at its crystal's own lattice, with both faces ended alike. What changes is the ending."], "method": "Plane-wave PAW DFT in VASP 6.6.1, with static nuclei and a 600 eV cutoff, on a neutral periodic film of Hf16O32 with 14 Å of vacuum and a dipole correction. It was cut from the crystal's r²SCAN+rVV10 structure (indexed on a cell of 5.225, 5.015 and 5.038 Å at 90.0°, 90.0° and 90.0°), with a face of 5.015 × 7.258 Å at 90.0°. Energies are on a 2×1 k-mesh that is shifted off Γ. Levels are on a 2×2 one with Γ, which can miss a band's edge, and so are HSE06's energies, as differences from r²SCAN+rVV10's. One-shot HSE06 is HSE06's energy and levels on r²SCAN+rVV10's orbitals, without self-consistency. There is no vibrational energy, substrate or electrode. The learned potential PET-MAD, with an electrostatic term of ours, relaxed 493 arrangements of a face on 1 cut between the layers of cations, with the inside held, and then 22 whole films. It also relaxed 27 starts made from the forms that like films take at another thickness or strain, in a smaller cell or in a like compound. With steps from PET-MAD, r²SCAN+rVV10 relaxed 4 structures, and this is the lowest that keeps the phase. The others ended +0.02, -0.10 and -1.24 eV from it. No larger cell was searched, and no other phase unless this film or a like one fell into it. Every atom was free, with no symmetry. The other functionals' values are single points on that structure and on its crystal's. By our own marks, a film keeps its phase if at most a twentieth of its middle layers' bonds break, as few are new, and as vectors they lie within 0.35 Å of the crystal's on average. A bond that moves by over 1.2 Å counts as broken.", "known_errors": ["r²SCAN+rVV10's bare surface energies, as means over Wulff shapes, against 17 measured on oxides, nearly all by calorimetry on powders: 28% off on average (our mark is 25%), and 7 are too large in size; the changes between them are 79% off (mark 50%), and 37 of 49 go the right way. This missed our marks. The measurements disagree too: monoclinic ZrO2 has 3.45 J/m² by its heat of solution (Radha et al., 2009), and 1.93 by that of adsorbing water (Drazin and Castro, 2015).", "r²SCAN+rVV10's shifts of the outer atoms, against 18 from diffraction on TiO2, Al2O3, MgO and ZnO: 64% off on average (our mark is 40%), and 12 are too large in size; 16 of 18 have the right sign. This missed our marks.", "The crystals' ionisation energies in HSE06, one-shot or self-consistent, against 9 from photoemission on oxides and GaN: 7% off on average (our mark is 10%), and 3 are too large in size; the changes between them are 71% off (mark 50%), and 24 of 27 go the right way. This missed our marks.", "A search with twice the effort, from another seed, found a lower form, by over 0.02 J/m², in 0 of 40 bare films that keep their phase. The largest gain was 0.00 J/m², or 0% of their mean surface energy.", "The records give the forms so found, but a film with no such start may have missed as much.", "In PBEsol, Quantum ESPRESSO's energies for each area differ from VASP's by 1.1% on average, in 82 of our bare films.", "On average over the 348 of our bare HfO2 films that had both, one-shot HSE06 differs from self-consistent HSE06 by 0.3% in the energy for each area, +0.05 eV (+0.6%) in the ionisation energy and +0.13 eV (+2.5%) in the gap.", "Another code, our DFT code, with its own PAW files, puts the polar, antipolar and tetragonal crystals' r²SCAN+rVV10 energies over the monoclinic's within 2.1 meV per cation of VASP's, and within 3.5%."], "doubts": ["Some of these results are doubtful; see the notes after them."], "thickness_at_the_crystal's_density_nm": 1.45, "r²SCAN+rVV10_phase": "Of the 81 bonds that its middle has as cut, it has broken 1, and it has made 1 new. As vectors they lie 0.21 Å from the crystal's. The coordination there is 6.6. So it keeps its phase. It is only metastable, as another film that was found lies 1.24 eV a cell (78 meV per cation) lower in r²SCAN+rVV10, at the same lattice. Of the 81 bonds that that one's middle has as cut, it has broken 20, and it has made 8 new. As vectors they lie 0.74 Å from the crystal's. The coordination there is 6.8. So it has left its phase, as it was cut. Of the compound's crystals that we calculated, each turned and strained to fit, the nearest to its middle is polar orthorhombic (Pca2₁), with the atoms a root-mean-square 0.08 Å off, and the next is rhombohedral (R3), at 0.30 Å. So it may be the same phase turned or shifted.", "energies": {"about": "The film's energy over that of its crystal, for the area of its two faces, so it's their mean.", "excess_energy_J_per_m2": {"r²SCAN+rVV10": 2.37, "r²SCAN": 2.098, "PBEsol": 1.97, "LDA": 2.206, "one-shot HSE06": 1.931, "HSE06": 1.923, "spread_as_percent_of_the_main_value": 19}, "the_compound's_usual_phase": "monoclinic (P2₁/c)", "the_film's_energy_over_that_phase's_crystal_meV_per_cation": {"r²SCAN+rVV10": 717.7, "r²SCAN": 657.5, "PBEsol": 619.3, "LDA": 675.0, "one-shot HSE06": 620.2, "HSE06": 618.5}, "its_own_crystal's_part_of_that_meV_per_cation": {"r²SCAN+rVV10": 44.8, "r²SCAN": 61.7, "PBEsol": 60.0, "LDA": 48.6, "one-shot HSE06": 71.9, "HSE06": 72.4}}, "r²SCAN+rVV10_stress": {"about": "The film's stress beyond its crystal's, as the mean of its two faces. It's positive where a face would shrink, and x is along the cell's first axis.", "excess_stress_N_per_m": {"xx": -3.12, "yy": 2.71, "xy": -0.11}}, "r²SCAN+rVV10_polarisation": {"the_crystal's_bound_charge_by_formal_charges": "0.91 e on each face of the cell (40 μC/cm²), positive on the bottom", "cations'_mean_shift_against_the_anions_along_x_y_and_the_normal_A": {"in_the_crystal": [0.0, -0.199, -0.207], "in_the_film's_middle": [-0.004, -0.16, -0.061]}, "about_that_shift": "The film's is the crystal's, plus the mean change in each middle cation's offset from the centre of the 8 anions that are its nearest in the unstrained crystal.", "that_shift_in_the_middle_along_the_crystal's_as_percent_of_it": 54}, "levels_eV": {"the_top's_vacuum_over_the_bottom's": {"r²SCAN+rVV10": 2.63, "r²SCAN": 2.64, "PBEsol": 2.41, "LDA": 2.4, "HSE06": 2.77}, "about_the_edges": "Against the vacuum beside each face. The film's own edges are its last filled and first empty levels, wherever in the film they lie. The crystal's edges are those of the bulk, placed by the mean potential at the middle layers' cations, so they leave out surface states and confinement.", "the_film's_own_edges": {"r²SCAN+rVV10": {"top": {"ionisation_energy": 6.75, "electron_affinity": 4.51}, "bottom": {"ionisation_energy": 4.12, "electron_affinity": 1.88}, "gap": 2.23}, "one-shot HSE06": {"top": {"ionisation_energy": 7.52, "electron_affinity": 4.23}, "bottom": {"ionisation_energy": 4.89, "electron_affinity": 1.6}, "gap": 3.29}, "HSE06": {"top": {"ionisation_energy": 7.47, "electron_affinity": 4.43}, "bottom": {"ionisation_energy": 4.7, "electron_affinity": 1.66}, "gap": 3.04}}, "the_crystal's_edges": {"r²SCAN+rVV10": {"top": {"ionisation_energy": 8.1, "electron_affinity": 3.18}, "bottom": {"ionisation_energy": 5.47, "electron_affinity": 0.55}, "gap": 4.91}, "one-shot HSE06": {"top": {"ionisation_energy": 8.85, "electron_affinity": 2.69}, "bottom": {"ionisation_energy": 6.22, "electron_affinity": 0.06}, "gap": 6.15}, "HSE06": {"top": {"ionisation_energy": 8.87, "electron_affinity": 2.81}, "bottom": {"ionisation_energy": 6.1, "electron_affinity": 0.04}, "gap": 6.06}}}, "r²SCAN+rVV10_structure": {"about": "Coordinations are Hoppe's effective ones, with their weighted bond lengths. An anion's charge is Bader's, with its hydrogens'. A face's anions are those down to 1.2 Å under its outer layer of cations.", "space_group_within_0.05_A": "P1", "its_cut_leaves_two_like_faces": false, "the_crystal": {"coordination": 6.8, "bond_A": 2.131, "bader_charge_e": 2.66, "anions": ["4 O on 3 cations at 2.10 Å, -1.32 e", "4 O on 4 cations at 2.17 Å, -1.34 e"]}, "layers_of_cations_from_the_top": {"coordination": [4.9, 6.1, 6.5, 6.5, 6.6, 6.7, 6.6, 5.2], "bond_A": [2.063, 2.101, 2.124, 2.119, 2.119, 2.125, 2.119, 2.061], "bader_charge_e": [2.59, 2.64, 2.67, 2.66, 2.66, 2.66, 2.64, 2.57]}, "spacings_between_them_A": [1.599, 1.941, 1.86, 1.835, 1.761, 2.028, 1.357], "their_changes_from_the_crystal's_percent": [-11.8, 7.0, 2.6, 1.2, -2.9, 11.8, -25.2], "each_face's_anions_and_any_foreign_ones_inside": {"top": ["2 O on 2 cations at 1.98 Å, -1.24 e", "3 O on 3 cations at 2.12 Å, -1.30 e"], "bottom": ["1 O on 2 cations at 2.00 Å, -1.26 e", "3 O on 3 cations at 2.13 Å, -1.32 e"]}, "cell_A": [[5.015, 0.0, 0.0], [0.0, 7.258, 0.0], [0.0, 0.0, 27.9]], "fractional_positions": {"O": "0.8656 0.9804 0.7483; 0.5413 0.4633 0.7227; 0.0322 0.5913 0.7181; 0.4404 0.9995 0.7079; 0.0343 0.2247 0.6748; 0.4514 0.7241 0.6512; 0.9206 0.8499 0.6506; 0.5149 0.2567 0.6458; 0.9549 0.4943 0.6119; 0.5335 0.9879 0.5864; 0.0543 0.1010 0.5803; 0.4926 0.5165 0.5762; 0.0615 0.7513 0.5444; 0.4754 0.2475 0.5209; 0.9477 0.3630 0.5159; 0.5373 0.7769 0.5134; 0.9608 0.0089 0.4743; 0.5384 0.5086 0.4548; 0.4753 0.0335 0.4499; 0.0635 0.6234 0.4495; 0.0611 0.2774 0.4130; 0.4635 0.7710 0.3898; 0.5435 0.2847 0.3834; 0.9390 0.8747 0.3824; 0.9881 0.5334 0.3363; 0.5224 0.0269 0.3241; 0.4862 0.5393 0.3239; 0.0436 0.1331 0.3219; 0.9892 0.8098 0.2722; 0.4190 0.2822 0.2591; 0.4697 0.7858 0.2572; 0.9126 0.3956 0.2517", "Hf": "0.7086 0.2057 0.7147; 0.7288 0.7634 0.7129; 0.2469 0.4819 0.6682; 0.2608 0.0047 0.6449; 0.7391 0.7331 0.5905; 0.7369 0.2759 0.5834; 0.2703 0.9960 0.5244; 0.2717 0.5292 0.5162; 0.7403 0.2542 0.4595; 0.7377 0.7872 0.4495; 0.2801 0.5081 0.3945; 0.2585 0.0477 0.3883; 0.7215 0.7736 0.3258; 0.7223 0.3020 0.3116; 0.2065 0.5563 0.2711; 0.2658 0.0252 0.2691"}}, "notes_on_the_results": {"doubts": ["By formal charges, the crystal's polarisation and any moved ions leave over 11 μC/cm² on each face. So its energy and stress include those of the field and the changed polarisation throughout it, and aren't its faces' own.", "Any faces with which it leaves its phase are passed over, so its faces needn't be those that it has at other thicknesses.", "No barrier towards the lower film was calculated, so this one may only rest on a shoulder on the way there."]}, "run_times": ["a crystal's r²SCAN+rVV10 relaxation in VASP, with steps from PET-MAD, 6 runs (12 atoms): 264 to 519 s each on 8 vCPUs (AMD EPYC).", "a search of the faces with the learned potential PET-MAD, 2 runs (48 atoms): 256 to 490 s each on 16 vCPUs (AMD EPYC, Intel Xeon).", "a film's r²SCAN+rVV10 relaxation in VASP, with steps from PET-MAD, 4 runs (48 atoms): 435 to 1,307 s each on 16 vCPUs (AMD EPYC, Intel Xeon).", "relaxations with the learned potential PET-MAD, 4 runs (48 atoms): 58 to 105 s each on 8 vCPUs (AMD EPYC, Intel Xeon).", "a film's single points in VASP, in r²SCAN+rVV10, r²SCAN, PBEsol and the LDA, with Bader's charges by critic2 (48 atoms): 699 s on 16 vCPUs (AMD EPYC).", "a film's one-shot HSE06 single point in VASP, after one in r²SCAN+rVV10 (48 atoms): 461 s on 16 vCPUs (Intel Xeon).", "a film's HSE06 single point in VASP, after one in r²SCAN+rVV10 (48 atoms): 3,034 s on 32 vCPUs (Intel Xeon).", "a crystal's single points in VASP, in r²SCAN+rVV10, r²SCAN, PBEsol and the LDA, with Bader's charges by critic2, 2 runs (12 atoms): 183 to 257 s each on 8 vCPUs (AMD EPYC).", "a crystal's one-shot HSE06 single point in VASP, after one in r²SCAN+rVV10, 3 runs (12 atoms): 124 to 227 s each on 8 vCPUs (AMD EPYC).", "a crystal's HSE06 single point in VASP, after one in r²SCAN+rVV10, 3 runs (12 atoms): 583 to 751 s each on 32 vCPUs (AMD EPYC).", "a crystal's r²SCAN+rVV10 relaxation in VASP, with steps from PET-MAD, 3 runs (12 to 24 atoms): 415 to 482 s each on 16 vCPUs (AMD EPYC).", "a crystal's single points in VASP, in r²SCAN+rVV10, r²SCAN, PBEsol and the LDA, with Bader's charges by critic2 (12 atoms): 176 s on 16 vCPUs (AMD EPYC)."]}